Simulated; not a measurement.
{"formula": "Au3AlSn2", "space_group": "Pm", "property": "optical response and colour of a metal", "method": {"name": "r²SCAN", "program": "dft", "known_error": "In our tests on 21 metals, its reflectance near 633 nm missed the measured one by 4 percentage points in the median, but by 19 to 28 in copper, TiN and AuAl₂, and in an earlier test by 38 in VN."}, "notes": ["The spectrum is that of independent particles, without local fields or spin–orbit coupling. The free electrons' damping isn't calculated, but taken as 0.1 eV. The transitions between bands are smeared by 0.1 eV, and their lifetimes, which would smooth peaks and dips, are left out.", "A reflectance is a flat surface's at normal incidence, and the colour is that of its mirror reflection in daylight. They and ε are means over polarisations. The film is free-standing and has that mean ε, and the sunlight is AM1.5G. The sphere is far smaller than the wavelength, and a value for a range is a mean over photon energy.", "r²SCAN puts the filled d bands of Au too high, so any transitions from them begin too low, in a true metal by some tenths of an eV.", "The lowest plasmon is taken as the first energy at which ε₁ rises through zero with an ε₂ under 2, or under 5 if that zero is sharp. The strongest peak of energy loss can lie far higher. Over 8 eV ε₁ often grazes zero, so the plasmon can be many eV wide, and another zero could have counted. Its energy hasn't been tested against measurement."], "values": {"unscreened_plasma_energy_of_free_electrons_eV": 7.11, "least_unscreened_plasma_energy_over_polarisations_eV": 5.99, "polarisation_of_plasmon_and_onset": "in the direction in which the crystal conducts best", "lowest_plasmon_eV": 12.2, "interband_onset_eV": null, "reflectance_percent": {"450 nm": 75, "550 nm": 78, "633 nm": 78, "650 nm": 78}, "permittivity_at_633_nm": {"ε1": -25, "ε2": 24}, "interband_ε2": {"0.5 eV": 120, "0.75 eV": 73, "1 eV": 64, "1.25 eV": 46, "1.5 eV": 34, "2 eV": 23, "3 eV": 9.5, "5 eV": 4.0}, "plasmonic_quality_−ε1/ε2_at_633_nm": 1.0, "colour_CIELAB": {"L*": 91, "a*": 0, "b*": 2, "C*": 2}, "sunlight_absorbed_by_an_opaque_piece_percent": 20, "daylight_through_a_10_nm_film_percent": 17, "width_of_hyperbolic_range_eV": 0.0, "absorption_of_a_small_sphere_in_water_um2_per_um3": {"400 to 700 nm": 9.6, "700 to 1350 nm": 2.1}, "mean_interband_ε2_from_800_to_2500_nm": 63}, "structure": {"cell": {"a": 4.182, "b": 3.797, "c": 7.706, "beta": 93.67}, "sites": [["Au", "1a", 0, 0, 0], ["Au", "1a", 0.4294, 0, 0.7266], ["Au", "1b", 0.6362, 0.5, 0.4762], ["Al", "1b", 0.9932, 0.5, 0.7588], ["Sn", "1a", 0.0953, 0, 0.3795], ["Sn", "1b", 0.5291, 0.5, 0.1041]], "relaxed_in": "r²SCAN", "starting_structure": "a calculated one from the Alexandria database"}, "ground_state": {"method": "r²SCAN", "program": "dft", "energy_above_hull_meV_per_atom": 87, "magnetic_order": "none"}, "notes_on_the_results": {"notes": ["The free electrons' plasma energy is 7.11 eV (7.6 at 8° from a, 7.6 along b and 6.0 nearly perpendicular to the ab plane). The plasmon is given for light polarised in the direction in which the crystal conducts best. With the transitions between bands, the lowest plasmon lies at 12.20 eV, where that polarisation's ε₁ rises through zero and ε₂, with the free electrons' part, is 1.3.", "For light polarised in the direction in which the crystal conducts best, the ε₂ of the transitions between bands is already over 1 at 0.3 eV, the lowest energy that is looked at, so no onset is given. A clear window, in which it stays under 1 just above the plasmon, is looked for only where the plasmon lies under 5 eV.", "At 633 nm, depending on the polarisation, the reflectance runs from 75 to 81%, a contrast of 6 points.", "The absorption of a small sphere of it in water has no strong, clear peak between 0.5 and 5 eV, but rises to 132 μm² per μm³ by 5 eV. The sphere's plasmon needs ε₁ near −3.5 and a small ε₂."]}, "run_times": {"this_property": ["r²SCAN single point with independent-particle optics (6 atoms, 504 k-points, 126-point k-mesh for the optics, 83 bands, k·p interpolation between the k-points): 55 s on 4 vCPUs (AMD EPYC)."]}}